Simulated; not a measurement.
{"formula": "LaMnSbO6", "space_group": "P312", "property": "quasiparticle band gap", "method": {"name": "G₀W₀ from r²SCAN, without phonons or spin–orbit coupling, but for the values that name the coupling", "program": "VASP 6.6.1", "known_error": "In our tests on 16 magnetic insulators of 3d metals, G₀W₀ from r²SCAN missed the measured gap, mostly an optical one, by 0.35 eV on average and by 1.1 at worst, and was usually too narrow."}, "notes": ["The d orbitals of Mn are filled as in the ground state, but neither r²SCAN nor G₀W₀ has a U.", "Whether the gap is direct is judged in the zone of the magnetic cell, which is twice as large as the crystal's primitive cell and folds its bands.", "Excitations within a partly filled d shell can absorb light far below this gap.", "VASP gives the quasiparticle levels, in the ground state's magnetic order, and our own scripts extrapolate them in k-points and basis and interpolate them between k-points.", "The remaining notes are on the crystal's structure and ground state.", "r²SCAN+U can choose the wrong magnetic order, or give one to a crystal that really has none."], "caution": "Some of these results are doubtful; see the notes after them.", "values": {"band_gap_eV": 4.43, "gap_type": "direct, or nearly so", "least_direct_gap_eV": 4.43, "numerical_error_eV": 0.19, "band_gap_with_spin_orbit_eV": 4.42, "band_gap_in_r²SCAN_eV": 2.97, "quasiparticle_weight_at_valence_top": 0.72, "quasiparticle_weight_at_conduction_bottom": 0.72}, "structure": {"cell": {"a": 5.13, "c": 5.225}, "sites": [["La", "1a", 0, 0, 0], ["Mn", "1d", "1/3", "2/3", 0.5], ["Sb", "1f", "2/3", "1/3", 0.5], ["O", "6l", 0.0107, 0.379, 0.2926]], "relaxed_in": "r²SCAN+U (U = 1.7 eV on Mn)", "starting_structure": "a calculated one, made by putting other elements into a structure from the Materials Project or the Crystallography Open Database and relaxing it with the learned potential PET-OMat"}, "ground_state": {"method": "r²SCAN+U", "program": "our DFT code", "energy_above_hull_meV_per_atom": 0, "band_gap_eV": 3.01, "band_gap_with_spin_orbit_eV": 3.0, "magnetic_order": "antiferromagnetic"}, "notes_on_the_results": {"notes": ["Other k-points, in another valley or along a flat band, lie so near an edge in energy that whether the gap is direct is too close to tell.", "By their charge within the atoms' spheres, the states at the top are 56% O p and 26% Mn d, and those at the bottom 62% Mn d and 18% O p. In these runs r²SCAN's own gap is 2.97 eV. The electrons' permittivity ε∞, in the RPA on r²SCAN's orbitals, is 4.3 on the finest mesh. The quasiparticles' weights Z are 0.72 at the top and 0.72 at the bottom.", "Convergence: meshes of 8 and 12 k-points, with the screening and the empty bands cut off at 100 eV, put the two edge states 4.60 eV apart. Extrapolating the mesh changes that by +0.01 eV, and extrapolating the basis by −0.17 eV. These steps are numerical, and only their sum is G₀W₀'s gap. The basis's effect was found on a coarse mesh, in the chemical cell with parallel spins, with cutoffs of up to 400 eV, and carried to these states by a fit on their orbitals. The gap's numerical error is about ±0.19 eV, mostly from the basis.", "With spin–orbit coupling and the spins along c, the gap is 4.42 eV. The shifts are those of like states in self-consistent r²SCAN+U, at the edges' k-points and others near them in energy. That run has a U of 4 eV, starts from the collinear filling of the d orbitals, and tries no other."]}, "run_times": {"this_property": ["Our DFT code, r²SCAN+U single point with band energies (18 atoms, 256 k-points, bands at 3 k-points, spin-polarised): 50 s on 16 vCPUs (Intel Xeon)."]}}